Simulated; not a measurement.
{"formula": "Gd6BiO12", "space_group": "R-3", "property": "lattice thermal conductivity", "of": {"temperature_K": 300}, "method": {"name": "the phonons' Boltzmann equation with three-phonon, four-phonon and isotope scattering but none by electrons or spins, and wave-like tunnelling between branches, on forces from r²SCAN", "program": "The DFT code, phono3py 4.13 and FourPhonon 1.3, with our own scripts for the force constants", "known_error": "In our test on six metals, against the lattice's part in published calculations that have the electrons' scattering, three came within 15% and three were about 2 to 4 times too high, and four carbides and nitrides that we checked for their high values were 4 to 9 times too high."}, "notes": ["The crystal is taken as perfectly ordered, and any mixing of its elements on one kind of site, as in a solid solution, would usually lower the conductivity, and greatly if their masses differ widely.", "The conductivity is a mean over directions, for the perfect lattice as it is at 0 K, whether or not that survives to this temperature.", "The force constants were fitted to the forces in 74 randomly displaced supercells, without the long-range forces of Born charges, which need a gap.", "The forces are those of the ferromagnetic state that was calculated, at 0 K. Heat that the spins carry is left out, and so is their scattering of phonons. That scattering would lower the lattice's part, above all where the spins are disordered.", "In r²SCAN the crystal has no gap, or one of under 0.1 eV. Heat that electrons carry, which is most of a good metal's, is left out, and so is their scattering of phonons. In our test, InAs, InSb and black phosphorus, whose calculated gaps are under 0.1 eV, came within 13% of their measured conductivities. Cu, TiC and θ-TaN came within 15% of the lattice's part in published calculations that have that scattering, but W was 4 times as high. Al was about 2 to 3.5 times as high as published even without it. TiN, HfN, TaC and NbC, which were checked for their high values, were 4 to 9 times as high as published lattice parts.", "The strongest bonds set the cubic forces' share, which says little of a loosely held atom.", "The carriers' medians are weighted by the heat that each mode carries, and that of the free path needn't be the product of the other two. These medians follow whichever modes still carry the heat, so more scattering can raise them.", "Branches are counted from the lowest at each wavevector.", "The phonons' mesh has 375 wavevectors, and a listed mode's share of the heat is that of all its equivalent wavevectors together. The modes nearest Γ also stand for the longer waves that the mesh misses, so their shares, and those of the lowest frequencies, depend on the mesh.", "Tunnelling between branches is in the conductivity, and is left out of the shares of the heat and of the medians.", "The grains' walls are taken to scatter every phonon. The values by axis within one grain have the bulk crystal's tunnelling.", "The heat capacity and the diffusivity too are the vibrations' alone.", "The supercells' electrons are smeared by 0.2 eV, which weakens any anomaly that comes from the Fermi surface.", "Wavevectors q are in the reciprocal axes of the conventional cell.", "The vibrations are calculated without spin–orbit coupling, which can shift them with such heavy atoms.", "The remaining notes are on the crystal's structure and ground state.", "Without a U, r²SCAN can turn an insulating oxide or halide with moments into a metal.", "r²SCAN can choose the wrong magnetic order in a metal."], "caution": "Some of these results are doubtful; see the notes after them.", "structure": {"cell": {"a": 10.024, "c": 9.479}, "sites": [["Gd", "18f", 0.0464, 0.2571, 0.6489], ["Bi", "3a", 0, 0, 0], ["O", "18f", 0.0348, 0.2225, 0.3997], ["O", "18f", 0.0419, 0.2001, 0.8891]], "relaxed_in": "r²SCAN", "starting_structure": "a guess, made by putting other elements into another crystal's structure, and relaxing or resizing it with learned potentials"}, "values": {"conductivity_W_per_m_K": 5.6, "conductivity_by_axis_W_per_m_K": {"a": 5.3, "b": 5.3, "c": 6.0}, "isotopically_pure_conductivity_W_per_m_K": 5.6, "conductivity_in_100_nm_grains_W_per_m_K": 3.6, "conductivity_by_axis_within_one_100_nm_grain_W_per_m_K": {"a": 3.5, "b": 3.5, "c": 3.9}, "frequency_below_which_heat_is_carried_in_100_nm_grains_cm-1": {"50%": 69, "90%": 159}, "percent_of_heat_by_the_lowest_three_branches_in_100_nm_grains": 67, "lattice_thermal_diffusivity_mm2_per_s": 2.3, "isochoric_heat_capacity_MJ_per_m3_K": 2.39, "heat_carriers": {"median_free_path_nm": 45, "median_speed_km_per_s": 2.7, "median_lifetime_ps": 15, "percent_of_heat_capacity_that_carries_half_the_heat": 0.74}, "frequency_below_which_heat_is_carried_cm-1": {"50%": 54, "90%": 127}, "percent_of_heat_by_frequency_cm-1": {"0 to 50": 45, "50 to 100": 39, "100 to 150": 10, "150 to 200": 1, "200 to 250": 0, "250 to 300": 1, "over 300": 4}, "percent_of_heat_by_branch": {"1": 28, "2": 23, "3": 28, "4": 3, "5": 1, "6": 1, "7 to 57": 16}, "modes_that_carry_the_most_heat": [{"branch": 3, "at": "q = (1/5, 0, 0)", "equivalent_wavevectors": 6, "frequency_cm-1": 41, "speed_km_per_s": 5.2, "lifetime_ps": 29, "percent_of_heat": 6.5}, {"branch": 1, "at": "q = (1/5, 0, 0)", "equivalent_wavevectors": 6, "frequency_cm-1": 21, "speed_km_per_s": 2.7, "lifetime_ps": 95, "percent_of_heat": 5.7}, {"branch": 3, "at": "q = (0, 1/5, 1/5)", "equivalent_wavevectors": 6, "frequency_cm-1": 54, "speed_km_per_s": 4.9, "lifetime_ps": 24, "percent_of_heat": 4.1}, {"branch": 3, "at": "q = (0, 0, 1/5)", "equivalent_wavevectors": 2, "frequency_cm-1": 39, "speed_km_per_s": 5.4, "lifetime_ps": 48, "percent_of_heat": 4.0}, {"branch": 3, "at": "q = (1/5, 0, 1/5)", "equivalent_wavevectors": 6, "frequency_cm-1": 54, "speed_km_per_s": 4.9, "lifetime_ps": 19, "percent_of_heat": 3.3}, {"branch": 2, "at": "q = (1/5, 0, 0)", "equivalent_wavevectors": 6, "frequency_cm-1": 22, "speed_km_per_s": 2.8, "lifetime_ps": 45, "percent_of_heat": 3.0}, {"branch": 1, "at": "q = (1/5, 0, 1/5)", "equivalent_wavevectors": 6, "frequency_cm-1": 28, "speed_km_per_s": 2.7, "lifetime_ps": 54, "percent_of_heat": 2.9}, {"branch": 2, "at": "q = (1/5, 0, 1/5)", "equivalent_wavevectors": 6, "frequency_cm-1": 31, "speed_km_per_s": 3.0, "lifetime_ps": 32, "percent_of_heat": 2.0}], "heat_capacity_weighted_anharmonic_linewidth_percent_of_frequency": 2.0, "cubic_forces_at_classical_thermal_displacements_percent_of_harmonic": 18, "four_phonon_percent_of_heat_carrying_phonons_scattering": 4, "tunnelling_percent_of_conductivity": 8}, "ground_state": {"method": "r²SCAN", "program": "dft", "energy_above_hull_meV_per_atom": 4, "magnetic_order": "ferromagnetic"}, "notes_on_the_results": {"notes": ["Its phonons live so long that scattering by electrons, which is left out, may well dominate. So the conductivity may be several times too high, and fall too fast with temperature.", "The conductivity would be 4% higher without four-phonon scattering, and unchanged in the relaxation-time approximation.", "Our own correction for the longest sound waves, which phono3py's mesh samples poorly, gives 15% of the conductivity.", "Tunnelling isn't calculated again for the mean values without four-phonon scattering, with one isotope of each element and in grains, but is held at 0.43 W/(m K).", "By the fitted force constants, the lowest optical mode at Γ is 97 cm⁻¹, with 95% of its kinetic energy on Gd; and the lowest mode of the waves that double the cell, at q = (1/2, 0, 1/2), is 64 cm⁻¹, moving the atoms mostly perpendicular to c, with 66% of its kinetic energy on Gd, 24% on Bi and 10% on O.", "A separate calculation of its harmonic spectrum, by frozen waves, found no imaginary mode at its own wavevectors.", "The remaining notes are on the crystal's structure and ground state.", "The ground state's Fermi level lies about 0.1 eV below a gap of about 2.1 eV, with 1 hole between them for every 19 atoms."]}, "run_times": {"this_property": ["Drawing of randomly displaced supercells: 2 s on 4 vCPUs (Intel Xeon).", "r²SCAN single point, 78 runs (spin-polarised): from 45 s (57 atoms, 18 k-points) to 6.9 min (95 atoms, 36 k-points) on 16 vCPUs, summing to 2.7 h.", "phono3py and FourPhonon, phonon Boltzmann transport with three-phonon scattering and randomly sampled four-phonon processes, after a fit of force constants to given forces (19 atoms, 375 three-phonon q-points): 5.0 min on 16 vCPUs (AMD EPYC).", "Together these used 44 vCPU-hours."]}}